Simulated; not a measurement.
{"formula": "Ba2GdInSe5", "space_group": "Cmc2_1", "property": "magnetic ground state among collinear orders", "method": {"name": "r²SCAN+rVV10", "program": "dft", "known_error": "On compounds whose moments are Gd's in our tests, it told rightly whether a magnet has a net moment or is an antiferromagnet in 74 of 88, and gave a net moment to 14 of the 68 antiferromagnets. Its competing phases and elements may have used one too. Put on one zero, their energies agreed within 0.13 meV per atom in nine of ten, but about one magnetic run in fifty ended in another state."}, "notes": ["The moments are spins alone, and a site's is that within a sphere whose radius is about 0.4 of its atom's shortest bond.", "The gap in r²SCAN+rVV10 is typically 20 to 30% too narrow, by our tests."], "caution": "Some of these results are doubtful; see the notes after them.", "values": {"magnetic_order": "antiferromagnetic", "kind_of_order_is_decided_in_this_method": true, "net_moment_μB_per_formula_unit": 0.0, "site_moments_μB": {"Gd": [6.98, -6.98]}, "list_of_orders": [{"order": "the ground state's order (spins opposed in all of the Gd–Gd pairs at 4.29 Å, half at 7.15 Å and half at 9.67 Å)", "energy_meV_per_magnetic_atom": -1.0}, {"order": "spins opposed in none of the Gd–Gd pairs at 4.29 Å, all at 7.15 Å and all at 9.67 Å", "energy_meV_per_magnetic_atom": -0.1}, {"order": "spins opposed in none of the Gd–Gd pairs at 4.29 Å, all at 7.15 Å and none at 9.67 Å", "energy_meV_per_magnetic_atom": -0.1}, {"order": "spins opposed in none of the Gd–Gd pairs at 4.29 Å, half at 7.15 Å and all at 9.67 Å", "energy_meV_per_magnetic_atom": -0.1}, {"order": "parallel spins", "energy_meV_per_magnetic_atom": 0}]}, "structure": {"cell": {"a": 4.289, "b": 18.856, "c": 13.31}, "sites": [["Ba", "4a", 0, 0.1169, 0], ["Ba", "4a", 0, 0.1318, 0.3677], ["Gd", "4a", 0, 0.2106, 0.6645], ["In", "4a", 0, 0.4483, 0.2447], ["Se", "4a", 0, 0.049, 0.6316], ["Se", "4a", 0, 0.291, 0.0228], ["Se", "4a", 0, 0.3136, 0.3144], ["Se", "4a", 0, 0.3576, 0.6813], ["Se", "4a", 0, 0.4949, 0.9164]], "relaxed_in": "r²SCAN+rVV10", "starting_structure": "a measured one from the Crystallography Open Database"}, "ground_state": {"method": "r²SCAN+rVV10", "program": "dft", "energy_above_hull_meV_per_atom": 0}, "notes_on_the_results": {"notes": ["By their coarse meshes of k-points, the list's energies can be several meV off.", "Spins are opposed in all of the Gd–Gd pairs at 4.29 Å. The spins form (110) layers 1.8 to 2.4 Å apart, two up and two down.", "This is the lowest state found from seven collinear starts. The list's distances and energies, per Gd, are from rougher runs with fewer k-points, on the structure relaxed from parallel spins. With the full k-points, and relaxed only where that promised a gain, this state lies 1.0 meV per Gd below parallel spins. Relaxing this order promised next to no gain, so its structure is the one to which the parallel start relaxed. The list leaves out further states, from 0.0 up."]}}